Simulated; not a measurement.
{"formula": "Zn3ScGaO6", "space_group": "R3m", "property": "band gap under pressure", "method": {"name": "r²SCAN, from cells of slightly less and more volume with the shape and atoms relaxed, at 0 K", "program": "dft", "known_error": "In our tests of r²SCAN on nine mostly stiff crystals without moments, the gap's dE/d ln V was on average 1.0 eV from the measured one and its dE/dP 7 meV per GPa, though a soft crystal's error per GPa can be many times that."}, "notes": ["The remaining notes are on the crystal's structure and ground state.", "The gap of an oxide of Zn, Cd, In or tetravalent Sn in r²SCAN is often half the real one."], "values": {"gap_slope_with_pressure_meV_per_GPa": 17.0, "gap_slope_with_log_volume_eV": -2.91, "least_direct_gap_slope_with_log_volume_eV": -2.92, "hydrostatic_bulk_modulus_GPa": 171}, "structure": {"cell": {"a": 3.256, "c": 41.267}, "sites": [["Zn", "3a", 0, 0, 0], ["Zn", "3a", 0, 0, 0.1263], ["Zn", "3a", 0, 0, 0.5225], ["Sc", "3a", 0, 0, 0.2613], ["Ga", "3a", 0, 0, 0.3965], ["O", "3a", 0, 0, 0.0633], ["O", "3a", 0, 0, 0.174], ["O", "3a", 0, 0, 0.3487], ["O", "3a", 0, 0, 0.4445], ["O", "3a", 0, 0, 0.57], ["O", "3a", 0, 0, 0.9527]], "relaxed_in": "r²SCAN", "starting_structure": "a calculated one, made by putting other elements into a structure from the Materials Project or the Crystallography Open Database and relaxing it with the learned potential PET-OMat"}, "ground_state": {"method": "r²SCAN", "program": "dft", "energy_above_hull_meV_per_atom": 24, "band_gap_eV": 2.14, "magnetic_order": "none"}, "notes_on_the_results": {"notes": ["With 2% less and more volume (steps of 0.02 in ln V), and the shape and atoms relaxed, the pressure changes by +3.58 and −3.28 GPa, which is a bulk modulus of 171 GPa. Each 1% of volume changes a by 0.33% and c by 0.33%.", "The r²SCAN gap changes by +58 meV when squeezed and by −58 meV when stretched, so dE/d ln V is −2.91 eV and dE/dP is 17.0 meV per GPa.", "The gap stays direct, so the least direct gap has nearly the same slope."]}, "run_times": {"this_property": ["r²SCAN relaxation in a fixed cell, 5 runs (11 atoms, 361 k-points): from 7 s (1 step) to 18 s (6 steps) on 16 vCPUs (AMD EPYC), summing to 55 s.", "r²SCAN single point with band energies, 3 runs (11 atoms, 100 k-points): from 10 s (bands at 35 k-points) to 10 s (bands at 39 k-points) on 4 vCPUs (AMD EPYC), summing to 30 s.", "Together these used 17 vCPU-minutes."]}}